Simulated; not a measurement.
{"formula": "Cs2CrSe3", "space_group": "Cmcm", "property": "Bader charges", "method": {"name": "r²SCAN+rVV10, with Bader's analysis of the density", "program": "our DFT code", "known_error": "In our tests on over 100 crystals, our DFT code's and VASP's mean charges of an element differed by 0.01 e in the median, and by about 0.3 e at most, in perchlorates, where our DFT code's match a calculation with all the electrons."}, "notes": ["Sites are numbered by element in the order of the structure's list, and are given only where an element's atoms differ by 0.05 e or more.", "A Bader charge is not an oxidation state: in a salt it's usually smaller, and in an alloy it also counts how the atoms share the space.", "Our own script averages the atoms' charges, and gives any maximum of the density on a bond between two like atoms of a non-metal or metalloid to those atoms.", "Electrons between the atoms, as in an electride, count as an atom's unless the density has a maximum there.", "The remaining notes are on the crystal's structure and ground state.", "Without a U, r²SCAN+rVV10 can turn an insulating sulfide or selenide with moments into a metal, as r²SCAN did GaV₄S₈ in our tests, though most such metals had no gap in HSE06 either.", "r²SCAN+rVV10 can give a metal moments that are too large, or that the real one lacks, and can choose the wrong order."], "structure": {"cell": {"a": 12.699, "b": 9.419, "c": 6.639}, "sites": [["Cs", "8g", 0.1521, 0.1628, 0.25], ["Cr", "4c", 0, 0.577, 0.25], ["Se", "4c", 0, 0.8246, 0.25], ["Se", "8e", 0.3702, 0, 0]], "relaxed_in": "r²SCAN+rVV10", "starting_structure": "a calculated one from the Open Quantum Materials Database"}, "values": {"mean_charges_e": {"Cs": 0.78, "Cr": 1.23, "Se": -0.93}, "charges_of_unlike_sites_e": {"Se1": -1.01, "Se2": -0.89}, "mean_basin_volumes_Å3": {"Cs": 38.1, "Cr": 11.3, "Se": 37.0}}, "ground_state": {"method": "r²SCAN+rVV10", "program": "our DFT code", "energy_above_hull_meV_per_atom": 44, "magnetic_order": "ferromagnetic"}, "run_times": {"this_property": ["Our DFT code, r²SCAN+rVV10 single point with Bader charges (12 atoms, 256 k-points, spin-polarised): 50 s on 16 vCPUs (AMD EPYC)."]}}